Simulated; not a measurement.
{"formula": "K4AuICl2", "space_group": "P2/m", "property": "effective masses", "method": {"name": "r²SCAN+rVV10 without spin–orbit coupling or phonons, as the bare bands' conductivity masses, averaged over each edge's carriers at 300 K", "program": "The DFT code and BoltzTraP2 26.3.1", "known_error": "In our tests against HSE06 with spin–orbit coupling, r²SCAN's mean masses were 8% off for the electrons of 12 semiconductors and 13% off for the holes of nine, which were mostly too light."}, "notes": ["A carrier's mass is the harmonic mean over directions.", "The distance to the next band is the least at one k-point, among the states within 0.1 eV of the edge.", "Spin–orbit coupling on its heavy atoms can change the masses markedly.", "Values are capped at 50 mₑ. A heavier mass is only rough, and the interpolation's noise can make it far too light.", "Coordinates of k are in the reciprocal axes of the conventional cell.", "The remaining notes are on the crystal's structure and ground state.", "In our tests on compounds of Rh, Ir, Pd, Pt or Au with oxygen or a halogen, the gap in r²SCAN+rVV10 was typically 30 to 50% narrower than HSE06's, which may itself be too wide.", "With spin–orbit coupling a gap in r²SCAN+rVV10 is usually too narrow, so it needn't be nearer the real one than the gap without."], "values": {"electron_mass_mₑ": 0.61, "electron_masses_by_direction_mₑ": {"along b": 0.31, "at 8° from a": 0.77, "at 8° from the normal to the ab plane": 2.3}, "electron_density_of_states_mass_mₑ": 0.82, "effective_density_of_conduction_states_at_300_K_per_cm3": 1.9e+19, "conduction_bottom_at": "zone-boundary point k = (0, 0.5, 0)", "distance_to_the_next_conduction_band_eV": 0.87, "hole_mass_mₑ": 2.0, "hole_masses_by_direction_mₑ": {"along b": 0.84, "along a": 3.0, "normal to the ab plane": "over 50"}, "hole_density_of_states_mass_mₑ": 3.4, "effective_density_of_valence_states_at_300_K_per_cm3": 1.5e+20, "valence_top_at": "zone-boundary point k = (0, 0.5, 0)", "distance_to_the_next_valence_band_eV": 0.72}, "structure": {"cell": {"a": 7.924, "b": 4.581, "c": 8.078, "beta": 109.14}, "sites": [["K", "2m", 0.2351, 0, 0.7235], ["K", "2n", 0.2511, 0.5, 0.2713], ["Au", "1a", 0, 0, 0], ["I", "1e", 0.5, 0.5, 0], ["Cl", "1f", 0, 0.5, 0.5], ["Cl", "1g", 0.5, 0, 0.5]], "relaxed_in": "r²SCAN+rVV10", "starting_structure": "a calculated one from the Alexandria database"}, "ground_state": {"method": "r²SCAN+rVV10", "program": "dft", "energy_above_hull_meV_per_atom": 51, "magnetic_order": "none"}, "notes_on_the_results": {"notes": ["Holes, whose edge lies at the zone-boundary point k = (0, 0.5, 0): 0.84 mₑ along b, 2.95 along a and 150 normal to the ab plane, with a harmonic mean of 1.95. Their density-of-states mass, with all bands and valleys, is 3.35 mₑ. At the edge's own wavevector, the next band lies 0.80 eV lower. Among the states within 0.1 eV of the edge, that vertical distance falls to about 0.72 eV."]}, "run_times": {"this_property": ["r²SCAN+rVV10 single point with band energies, 6 runs (8 atoms, 32 k-points): from 7 s (bands at 63 k-points) to 19 s (bands at 320 k-points) on 16 vCPUs (Intel Xeon), summing to 71 s.", "BoltzTraP2, band interpolation and Boltzmann transport (8 atoms, 2 bands, 635 irreducible k-points): 29 s on 4 vCPUs (AMD EPYC).", "Together these used 21 vCPU-minutes."]}}